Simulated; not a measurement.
{"series": "Permittivity and gap: rutile TiO₂ with 1 M for Ti and 1 V for Ti in 8 formula units, in the lowest arrangement found, stress-free", "what_changes": "M", "about": "These values are gathered from the members' own records, and the series may have further members that aren't given here. A pair of members is compared in the methods that have both. The methods disagree on it if two put it in opposite orders, each by more than any stated margin, and it's otherwise too close to tell if one is within that margin. Signs are counted likewise. A percentage is null where the mean size is within the margin. Agreement between methods doesn't show that they're right.", "quantities": [{"quantity": "1000 over the mean static permittivity", "methods_and_checks": ["DFT in VASP at 0 K, in small ordered cells, from structures that the learned potential PET-MAD proposed. Each functional has its own relaxations. A ferroelectric cell's permittivity is that of one frozen domain. So a dopant or strain that makes it more polar can lower it here, and yet raise it at room temperature, by bringing the Curie point nearer. No such permittivity has a check against measurements. Of the checks against measurements that bear on such cells, r²SCAN+rVV10 passed 1 and missed 3, as the members' records say. It missed the check of changes with doping and alloying. A doped cell is one arrangement in one shape of cell, either of which can decide the sign of a change. Undoped rutile TiO₂ is much too soft here. Its permittivity in r²SCAN+rVV10 is about 270 along a and 440 along c, against a measured 90 and 167 at room temperature, and 115 and 251 at 4 K (Samara and Peercy). So it probably turns polar too readily with strain or dopants. In PBEsol even the stress-free crystal distorts, by its vibration at (½, ½, ¼), which the real one doesn't."], "members": [{"member": "Al", "note": "By formal charges, its ions' shifts give a polarisation in µC/cm² of 11.9 in r²SCAN+rVV10, 12.2 in PBEsol and 12.1 in the LDA. Its own record lists a doubt.", "r²SCAN+rVV10": 17.5, "PBEsol": 16.9, "LDA": 15.5}, {"member": "Ga", "note": "By formal charges, its ions' shifts give a polarisation in µC/cm² of 13.6 in r²SCAN+rVV10, 13.9 in PBEsol and 13.4 in the LDA. Its own record lists a doubt.", "r²SCAN+rVV10": 16.2, "PBEsol": 15.3, "LDA": 15.1}, {"member": "In", "note": "By formal charges, its ions' shifts give a polarisation in µC/cm² of 16.4 in r²SCAN+rVV10, 16.4 in PBEsol and 15.4 in the LDA. Its own record lists a doubt.", "r²SCAN+rVV10": 16.5, "PBEsol": 15.8, "LDA": 16.3}, {"member": "La", "note": "As the cell repeats, its added La and V atoms form endless rows of sites under 4.7 Å apart. By formal charges, its ions' shifts give a polarisation in µC/cm² of 15.2 in r²SCAN+rVV10, 17.6 in PBEsol and 16.2 in the LDA. Its own record lists a doubt.", "r²SCAN+rVV10": 28.8, "PBEsol": 28.5, "LDA": 28.6}, {"member": "Sc", "note": "By formal charges, its ions' shifts give a polarisation in µC/cm² of 15.5 in r²SCAN+rVV10, 15.4 in PBEsol and 14.2 in the LDA. Its own record lists a doubt.", "r²SCAN+rVV10": 16.0, "PBEsol": 15.1, "LDA": 15.2}, {"member": "Y", "note": "As the cell repeats, its added Y and V atoms form endless rows of sites under 4.7 Å apart. By formal charges, its ions' shifts give a polarisation in µC/cm² of 9.9 in r²SCAN+rVV10, 10.9 in PBEsol and 10.6 in the LDA. Its own record lists a doubt.", "r²SCAN+rVV10": 16.0, "PBEsol": 15.6, "LDA": 14.0}], "agreement": {"margin": 0.4, "all methods": {"on_each_member's_sign": {"agree": 6, "disagree": 0}, "on_each_pair's_order": {"agree": 7, "disagree": 2, "too_close_to_tell": 6}}, "PBEsol against r²SCAN+rVV10": {"on_each_member's_sign": {"agree": 6, "disagree": 0}, "on_each_pair's_order": {"agree": 10, "disagree": 0, "too_close_to_tell": 5}, "mean_difference": -0.633, "mean_absolute_difference_as_percent_of_the_mean_size": 3.4, "mean_absolute_difference_in_changes_between_members_as_percent_of_their_mean_size": 6.7}, "LDA against r²SCAN+rVV10": {"on_each_member's_sign": {"agree": 6, "disagree": 0}, "on_each_pair's_order": {"agree": 8, "disagree": 1, "too_close_to_tell": 6}, "mean_difference": -1.05, "mean_absolute_difference_as_percent_of_the_mean_size": 5.7, "mean_absolute_difference_in_changes_between_members_as_percent_of_their_mean_size": 21.4}}}, {"quantity": "the permittivity between fields of ±1 MV/cm along the most polarisable axis", "methods_and_checks": ["DFT in VASP at 0 K, in small ordered cells, from structures that the learned potential PET-MAD proposed. Each functional has its own relaxations. Of the checks against measurements that bear on such cells, r²SCAN+rVV10 passed none and missed 1, as the members' records say. A doped cell is one arrangement in one shape of cell, either of which can decide the sign of a change."], "members": [{"member": "Al", "note": "Its own record lists a doubt.", "r²SCAN+rVV10": 63.0, "PBEsol": 69.7, "LDA": 68.0}, {"member": "Ga", "note": "Its own record lists a doubt.", "r²SCAN+rVV10": 67.2, "PBEsol": 74.5, "LDA": 71.2}, {"member": "In", "note": "Its own record lists a doubt.", "r²SCAN+rVV10": 66.0, "PBEsol": 70.7, "LDA": 68.1}, {"member": "La", "note": "As the cell repeats, its added La and V atoms form endless rows of sites under 4.7 Å apart. Its own record lists a doubt.", "r²SCAN+rVV10": 36.3, "PBEsol": 38.8, "LDA": 41.6}, {"member": "Sc", "note": "Its own record lists a doubt.", "r²SCAN+rVV10": 73.4, "PBEsol": 80.1, "LDA": 78.3}, {"member": "Y", "note": "As the cell repeats, its added Y and V atoms form endless rows of sites under 4.7 Å apart. Its own record lists a doubt.", "r²SCAN+rVV10": 75.5, "PBEsol": 80.7, "LDA": 89.4}], "agreement": {"margin": 2.3, "all methods": {"on_each_member's_sign": {"agree": 6, "disagree": 0}, "on_each_pair's_order": {"agree": 12, "disagree": 0, "too_close_to_tell": 3}}, "PBEsol against r²SCAN+rVV10": {"on_each_member's_sign": {"agree": 6, "disagree": 0}, "on_each_pair's_order": {"agree": 12, "disagree": 0, "too_close_to_tell": 3}, "mean_difference": 5.52, "mean_absolute_difference_as_percent_of_the_mean_size": 8.7, "mean_absolute_difference_in_changes_between_members_as_percent_of_their_mean_size": 13.8}, "LDA against r²SCAN+rVV10": {"on_each_member's_sign": {"agree": 6, "disagree": 0}, "on_each_pair's_order": {"agree": 12, "disagree": 0, "too_close_to_tell": 3}, "mean_difference": 5.87, "mean_absolute_difference_as_percent_of_the_mean_size": 9.2, "mean_absolute_difference_in_changes_between_members_as_percent_of_their_mean_size": 27.6}}}, {"quantity": "the gap, in eV", "methods_and_checks": ["DFT in VASP at 0 K, in small ordered cells, from structures that the learned potential PET-MAD proposed. Each functional has its own relaxations, but for the hybrids and any G₀W₀, which are on the r²SCAN+rVV10 structures. Of the checks against measurements that bear on such cells, HSE06 passed 1 and missed none, as the members' records say. A doped cell is one arrangement in one shape of cell, either of which can decide the sign of a change."], "members": [{"member": "Al", "note": "Its own record lists a doubt.", "r²SCAN+rVV10": 1.9, "PBEsol": 1.67, "LDA": 1.58, "HSE06": 3.01, "dielectric-dependent hybrid": 2.85}, {"member": "Ga", "note": "Its own record lists a doubt.", "r²SCAN+rVV10": 2.0, "PBEsol": 1.75, "LDA": 1.66, "HSE06": 3.12, "dielectric-dependent hybrid": 2.93}, {"member": "In", "note": "Its own record lists a doubt.", "r²SCAN+rVV10": 2.0, "PBEsol": 1.72, "LDA": 1.62, "HSE06": 3.15, "dielectric-dependent hybrid": 2.96}, {"member": "La", "note": "As the cell repeats, its added La and V atoms form endless rows of sites under 4.7 Å apart. Its own record lists a doubt.", "r²SCAN+rVV10": 2.53, "PBEsol": 2.21, "LDA": 2.13, "HSE06": 3.71, "dielectric-dependent hybrid": 3.73}, {"member": "Sc", "note": "Its own record lists a doubt.", "r²SCAN+rVV10": 2.01, "PBEsol": 1.76, "LDA": 1.64, "HSE06": 3.16, "dielectric-dependent hybrid": 2.96}, {"member": "Y", "note": "As the cell repeats, its added Y and V atoms form endless rows of sites under 4.7 Å apart. Its own record lists a doubt.", "r²SCAN+rVV10": 2.25, "PBEsol": 1.94, "LDA": 1.83, "HSE06": 3.4, "dielectric-dependent hybrid": 3.28}], "agreement": {"margin": 0.02, "all methods": {"on_each_member's_sign": {"agree": 6, "disagree": 0}, "on_each_pair's_order": {"agree": 12, "disagree": 1, "too_close_to_tell": 2}}, "PBEsol against r²SCAN+rVV10": {"on_each_member's_sign": {"agree": 6, "disagree": 0}, "on_each_pair's_order": {"agree": 12, "disagree": 0, "too_close_to_tell": 3}, "mean_difference": -0.273, "mean_absolute_difference_as_percent_of_the_mean_size": 12.9, "mean_absolute_difference_in_changes_between_members_as_percent_of_their_mean_size": 16.9}, "LDA against r²SCAN+rVV10": {"on_each_member's_sign": {"agree": 6, "disagree": 0}, "on_each_pair's_order": {"agree": 12, "disagree": 0, "too_close_to_tell": 3}, "mean_difference": -0.372, "mean_absolute_difference_as_percent_of_the_mean_size": 17.6, "mean_absolute_difference_in_changes_between_members_as_percent_of_their_mean_size": 17.6}, "HSE06 against r²SCAN+rVV10": {"on_each_member's_sign": {"agree": 6, "disagree": 0}, "on_each_pair's_order": {"agree": 12, "disagree": 0, "too_close_to_tell": 3}, "mean_difference": 1.14, "mean_absolute_difference_as_percent_of_the_mean_size": 54.1, "mean_absolute_difference_in_changes_between_members_as_percent_of_their_mean_size": 11.3}, "dielectric-dependent hybrid against r²SCAN+rVV10": {"on_each_member's_sign": {"agree": 6, "disagree": 0}, "on_each_pair's_order": {"agree": 12, "disagree": 0, "too_close_to_tell": 3}, "mean_difference": 1.0, "mean_absolute_difference_as_percent_of_the_mean_size": 47.4, "mean_absolute_difference_in_changes_between_members_as_percent_of_their_mean_size": 40.9}}}]}